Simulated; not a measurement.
{"formula": "CaYAg2", "space_group": "P4/mmm", "property": "plasma frequency and Fermi velocity", "method": {"name": "r²SCAN", "program": "The DFT code and BoltzTraP2 26.3.1", "known_error": "In our tests on 28 metals, its plasma frequencies missed the measured ones by 13% in the median and were mostly too high, most of all in the magnets Fe and FeSn, at 1.7 and 2.6 times the measured."}, "notes": ["BoltzTraP2 interpolated the bands from 210 irreducible k-points. The sums over the Fermi surface are at 300 K, without spin–orbit coupling. The plasma frequency is Drude's, unscreened. All electrons are taken to have one mean free path λ, which isn't calculated. Correlations that make electrons heavier are left out."], "caution": "The crystal's structure or ground state is in some doubt; see the notes after the results.", "values": {"plasma_frequency_eV": 5.49, "rms_fermi_velocity_1e5_m_per_s": 6.25, "resistivity_times_mean_free_path_1e-16_ohm_m2": 10.8, "lowest_plasma_frequency_eV": 5.48, "highest_plasma_frequency_eV": 5.5, "resistivity_times_mean_free_path_along_best_axis_1e-16_ohm_m2": 10.8, "resistivity_times_mean_free_path_along_worst_axis_1e-16_ohm_m2": 10.8}, "structure": {"cell": {"a": 5.194, "c": 3.579}, "sites": [["Ca", "1a", 0, 0, 0], ["Y", "1c", 0.5, 0.5, 0], ["Ag", "2e", 0, 0.5, 0.5]], "relaxed_in": "r²SCAN", "starting_structure": "a calculated one from the Alexandria database"}, "ground_state": {"method": "r²SCAN", "program": "dft", "energy_above_hull_meV_per_atom": 22, "magnetic_order": "none"}, "notes_on_the_results": {"notes": ["The plasma frequency is 5.50 eV in the ab plane and 5.48 along c, with a root mean square of 5.49. On their own k-mesh, these sums have 0.71 states per eV and atom at the Fermi level.", "The remaining notes are on the crystal's structure and ground state.", "Another structure of this formula, one from Alexandria in space group P4/mmm too but with its atoms arranged differently, lies 9 meV per atom below the crystal."]}, "run_times": {"this_property": ["r²SCAN single point with band energies, 3 runs (4 atoms, 448 k-points): from 8 s (bands at 90 k-points) to 25 s (bands at 320 k-points) on 4 vCPUs (Intel Xeon), summing to 43 s.", "BoltzTraP2, band interpolation and Boltzmann transport, 2 runs (4 atoms, 4 bands): 6 s (90 irreducible k-points) and 6 s (210 irreducible k-points) on 4 vCPUs (AMD EPYC).", "Together these used 3.7 vCPU-minutes."]}}